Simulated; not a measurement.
{"formula": "BaHf3N4", "space_group": "P6_3/mmc", "property": "electric field gradients and quadrupole couplings", "method": {"name": "r²SCAN", "program": "dft", "known_error": "In our tests on 74 crystals, 83 quadrupole couplings of various elements lay typically 10% from the measured ones, and within 25% four times in five, though small ones can be far off."}, "notes": ["The gradients are for atoms at rest. Vzz is the tensor's principal value of largest size. A coupling is the size of eQVzz/h, for the isotope's tabulated quadrupole moment Q (Stone, IAEA, INDC(NDS)-0833, 2021). A site's number counts its element's sites in the structure's order.", "Spin–orbit coupling is left out, which can move the gradients at and beside Hf. In our tests it moved some heavy elements' by next to nothing, and Bi's in Bi₂Se₃ by over half."], "caution": "Some of these results are doubtful; see the notes after them.", "structure": {"cell": {"a": 3.272, "c": 23.224}, "sites": [["Ba", "2c", "1/3", "2/3", 0.25], ["Hf", "2a", 0, 0, 0], ["Hf", "4f", "1/3", "2/3", 0.6141], ["N", "4e", 0, 0, 0.1605], ["N", "4f", "1/3", "2/3", 0.0554]], "relaxed_in": "r²SCAN", "starting_structure": "a guess, made by putting other elements into a known structure and scaling its cell"}, "values": {"sites": {"Ba": {"Vzz_1e21_V_per_m2": -36.0, "asymmetry": 0.0, "isotope": "137Ba", "quadrupole_coupling_size_MHz": 206, "highest_NQR_line_MHz": 103}, "Hf1": {"Vzz_1e21_V_per_m2": 1.01, "asymmetry": 0.0, "isotope": "177Hf", "quadrupole_coupling_size_MHz": 81.9, "highest_NQR_line_MHz": 17.6}, "Hf2": {"Vzz_1e21_V_per_m2": 8.83, "asymmetry": 0.0, "isotope": "177Hf", "quadrupole_coupling_size_MHz": 720, "highest_NQR_line_MHz": 154}, "N1": {"Vzz_1e21_V_per_m2": 0.91, "asymmetry": 0.0, "Vzz_axis": "along c", "isotope": "14N", "quadrupole_coupling_size_MHz": 0.452, "highest_NQR_line_MHz": 0.339}, "N2": {"Vzz_1e21_V_per_m2": -0.79, "asymmetry": 0.0, "Vzz_axis": "along c", "isotope": "14N", "quadrupole_coupling_size_MHz": 0.388, "highest_NQR_line_MHz": 0.291}}}, "ground_state": {"method": "r²SCAN", "program": "dft", "energy_above_hull_meV_per_atom": 64, "magnetic_order": "none"}, "notes_on_the_results": {"notes": ["By Löwdin's projections, N1's p orbital along the axis of Vzz holds 1.37 electrons, and the two across it 1.42 each on average; N2's p orbital along the axis of Vzz holds 1.44 electrons, and the two across it 1.42 each on average. These counts move charge from anions to cations, so they compare only between sites with like neighbours, and to about 0.03 electron. In our tests an imbalance of under 0.2 electron followed the gradient poorly.", "At Ba, Hf1 and Hf2, a coarser mesh of k-points may change the gradient by up to a quarter, or by 0.04 × 10²¹ V/m² where it is small."]}, "run_times": {"this_property": ["r²SCAN single point with electric field gradients (16 atoms, 1,083 k-points): 18 s on 16 vCPUs (Intel Xeon).", "r²SCAN single point with electric field gradients (16 atoms, 675 k-points): 47 s on 4 vCPUs (Intel Xeon).", "r²SCAN single point (16 atoms, 675 k-points): 66 s on 4 vCPUs (Intel Xeon).", "Together these used 12 vCPU-minutes."]}}